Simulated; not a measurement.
{"material": "monolayer PtTe₂ on Bi(01-12)", "family": "contacts to monolayer semiconductors", "design": {"channel": "1T-PtTe2", "contact": "Bi", "face": "(01-12)"}, "system": "monolayer PtTe₂ on Bi(01-12)", "channel": "PtTe₂", "contact": "Bi", "contact_structure": "arsenic type", "contact_face": "(01-12)", "method": "One unstrained sheet on a slab of the contact, relaxed in r²SCAN+rVV10 by our DFT code, with 0.1 eV of Gaussian smearing, from a structure that the learned potential PET-MAD had chosen and relaxed. The Fermi level and the electrostatic potential are from r²SCAN+rVV10 single points in our DFT code. The work of separation is from r²SCAN+rVV10 single points on the whole and its two parts, in our DFT code. The free sheet's HSE06 band edges, from our DFT code, with corrections for spin–orbit coupling and the k-mesh from r²SCAN+rVV10 in VASP 6.6.1 (our patched build), are placed by the electrostatic potential at the sheet's innermost atoms. The values are the cells' weighted mean. The sheet can shift the work function even of this contact's underside, so that is taken from a single point on each bare slab, with the contact's atoms left in place, in r²SCAN+rVV10 in our DFT code. The change in the vacuum level is counted from that bare underside too, so it includes any change that the sheet makes by moving the contact's top atoms.", "check_against_measurements": {"summary": "Against published spectra of 18 monolayers on clean conductors (such as those of Bruix et al.), hole barriers were 0.20 eV off (root mean square, and 0.64 at worst), and the change from one channel to another 0.13 eV off, while three monolayer transistors' electron barriers (Xing et al. and Liu et al.) were 0.16 to 0.63 eV under the calculated ones. The change from one contact to another is much less sure: in those spectra it was 0.23 eV off, no better than predicting no change (0.20), and in devices, mostly of thicker flakes that were calculated as one sheet, it was 0.34 eV off against 0.42, a gain that rests on one laboratory's series, with only 5 of 14 large calculated changes measured at half their size or more. One more measured contact gave no result, as its relaxation didn't settle. A later comparison, with one spectrum each of MoSSe, WSSe, PtTe₂, phosphorene, arsenene and PbI₂ (such as that of Sakano et al.), was worse: their hole barriers were 0.38 eV off (0.73 for phosphorene), and a change of channel 0.41 eV, against 0.73 for predicting none. Beyond those, only the dichalcogenides of Mo and W, PtSe₂, InSe and GaSe were compared. The other properties, the metallic compounds and most of the other contacts weren't.", "properties": {"electron barrier": {"bar": "missed, with an error of 0.23 eV in a change of contact in spectra, against 0.20 for predicting no change, though it met the bar in devices and, over all the spectra, for a change of channel", "least_change_taken_as_resolved": "0.45 eV"}, "hole barrier": {"bar": "missed, with an error of 0.23 eV in a change of contact in spectra, against 0.20 for predicting no change, though it met the bar in devices and, over all the spectra, for a change of channel", "least_change_taken_as_resolved": "0.45 eV"}}, "failed": {"a barrier's change between two contacts, against spectra": "an error in a change of 0.23 eV, against a bar of 0.40 and 0.20 for predicting no change, though it beat that against devices"}}, "limits": "This is an ideal, clean and static contact to an undoped sheet, unlike a metal that is evaporated straight onto one. The free sheet's edges are moved rigidly, which leaves out the contact's screening of the gap and the mixing of their states. Barriers read from transistors can be far lower. Only pure Fe, Co and Ni have spin, and no charge density wave is looked for, though a contact's free top layer can relax into one. A thin slab's work function and the change in its vacuum level swing with its thickness, and the sheet can settle differently on each slab. Here the two slabs' changes are 0.04 eV apart (0.9% of the work function).", "definitions": "The electron barrier is the sheet's conduction edge less the Fermi level, and the hole barrier the Fermi level less its valence edge. The spacing is between the two facing planes of atoms. The work of separation parts the two without letting either relax.", "free_sheet": {"structure": "1T", "lattice_A": [3.959, 3.959], "ionisation_energy_eV": 4.578, "electron_affinity_eV": 3.926}, "values": {"electron_barrier_eV": 0.578, "hole_barrier_eV": 0.074, "work_function_of_slab_underside_eV": 4.045, "vacuum_level_change_on_adding_sheet_eV": 0.426, "rigid_work_of_separation_J_per_m2": 0.399, "spacing_between_outer_planes_A": 3.266}, "cells": [{"contact_thickness": "6 planes", "contact_strains": [0.0176, -0.0315], "area_A2": 149.28, "weight": 0.5, "values": {"electron_barrier_eV": 0.742, "hole_barrier_eV": -0.091, "work_function_of_slab_underside_eV": 4.192, "vacuum_level_change_on_adding_sheet_eV": 0.445, "rigid_work_of_separation_J_per_m2": 0.394, "spacing_between_outer_planes_A": 3.337}, "largest_force_eV_per_A": 0.031, "structure_from_learned_potential": {"cell_A": [[-1.979, 10.285, 0.0], [-13.855, -3.428, 0.0], [0.0, 0.0, 26.548]], "symbols": ["Te", "Pt", "Te", "Te", "Pt", "Te", "Te", "Pt", "Te", "Te", "Pt", "Te", "Te", "Pt", "Te", "Te", "Pt", "Te", "Te", "Pt", "Te", "Te", "Pt", "Te", "Te", "Pt", "Te", "Te", "Pt", "Te", "Te", "Pt", "Te", "Bi", "Bi", "Bi", "Bi", "Bi", "Bi", "Bi", "Bi", "Bi", "Bi", "Bi", "Bi", "Bi", "Bi", "Bi", "Bi", "Bi", "Bi", "Bi", "Bi", "Bi", "Bi", "Bi", "Bi", "Bi", "Bi", "Bi", "Bi", "Bi", "Bi", "Bi", "Bi", "Bi", "Bi", "Bi", "Bi", "Bi", "Bi", "Bi", "Bi", "Bi", "Bi"], "positions_A": [[-26.162, 5.194, 19.515], [-26.171, 7.477, 18.103], [-24.176, 6.343, 16.665], [-28.152, 8.635, 19.538], [-28.165, 10.909, 18.084], [-26.176, 9.745, 16.678], [-22.201, 5.187, 19.505], [-22.198, 7.477, 18.097], [-20.216, 6.332, 16.652], [-24.187, 8.636, 19.516], [-24.187, 10.907, 18.057], [-22.193, 9.744, 16.65], [-26.172, 12.051, 19.492], [-26.167, 14.34, 18.07], [-24.194, 13.197, 16.647], [-18.246, 5.187, 19.548], [-18.252, 7.476, 18.103], [-16.266, 6.345, 16.695], [-20.217, 8.618, 19.526], [-20.213, 10.909, 18.089], [-18.236, 9.78, 16.669], [-22.204, 12.037, 19.49], [-22.19, 14.336, 18.091], [-20.213, 13.193, 16.657], [-14.293, 5.205, 19.536], [-14.291, 7.492, 18.09], [-12.332, 6.339, 16.652], [-16.269, 8.624, 19.524], [-16.262, 10.912, 18.1], [-14.287, 9.776, 16.645], [-18.243, 12.043, 19.535], [-18.255, 14.33, 18.118], [-16.279, 13.194, 16.667], [-5.758, 8.127, 13.504], [-2.865, 4.188, 13.628], [-0.123, 0.249, 13.576], [-9.392, 5.683, 13.559], [-6.606, 1.766, 13.511], [-13.149, 3.194, 13.528], [-10.272, -0.7, 13.541], [-10.165, 2.733, 13.452], [-7.3, -1.192, 13.434], [-6.426, 5.182, 13.424], [-13.77, 0.234, 13.378], [-12.973, 6.642, 13.422], [-3.649, 1.259, 13.397], [-2.812, 7.582, 13.361], [-2.557, 7.315, 10.199], [-13.585, -0.032, 10.199], [-12.736, 6.335, 10.199], [-6.233, 4.866, 10.199], [-3.406, 0.948, 10.199], [-9.909, 2.417, 10.199], [-7.081, -1.501, 10.199], [-6.852, 1.953, 10.284], [-6.004, 8.319, 10.284], [-3.176, 4.401, 10.284], [-10.528, -0.496, 10.284], [-9.68, 5.871, 10.284], [-0.349, 0.483, 10.284], [-13.356, 3.422, 10.284], [-13.314, 3.365, 7.158], [-10.487, -0.553, 7.158], [-9.639, 5.814, 7.158], [-3.135, 4.344, 7.158], [-0.308, 0.426, 7.158], [-6.811, 1.896, 7.158], [-5.963, 8.262, 7.158], [-3.754, 1.431, 7.0], [-2.906, 7.798, 7.0], [-13.934, 0.452, 7.0], [-7.43, -1.018, 7.0], [-6.582, 5.349, 7.0], [-13.085, 6.818, 7.0], [-10.258, 2.9, 7.0]]}, "structure_after_dft": {"cell_A": [[-1.979, 10.285, 0.0], [-13.855, -3.428, 0.0], [0.0, 0.0, 26.548]], "symbols": ["Te", "Pt", "Te", "Te", "Pt", "Te", "Te", "Pt", "Te", "Te", "Pt", "Te", "Te", "Pt", "Te", "Te", "Pt", "Te", "Te", "Pt", "Te", "Te", "Pt", "Te", "Te", "Pt", "Te", "Te", "Pt", "Te", "Te", "Pt", "Te", "Bi", "Bi", "Bi", "Bi", "Bi", "Bi", "Bi", "Bi", "Bi", "Bi", "Bi", "Bi", "Bi", "Bi", "Bi", "Bi", "Bi", "Bi", "Bi", "Bi", "Bi", "Bi", "Bi", "Bi", "Bi", "Bi", "Bi", "Bi", "Bi", "Bi", "Bi", "Bi", "Bi", "Bi", "Bi", "Bi", "Bi", "Bi", "Bi", "Bi", "Bi", "Bi"], "positions_A": [[-26.163, 5.205, 19.573], [-26.164, 7.494, 18.174], [-24.18, 6.368, 16.764], [-28.145, 8.64, 19.587], [-28.151, 10.921, 18.159], [-26.169, 9.774, 16.772], [-22.197, 5.203, 19.57], [-22.198, 7.497, 18.17], [-20.222, 6.346, 16.757], [-24.181, 8.65, 19.573], [-24.182, 10.928, 18.146], [-22.193, 9.778, 16.753], [-26.165, 12.071, 19.558], [-26.159, 14.358, 18.153], [-24.175, 13.224, 16.748], [-18.245, 5.206, 19.605], [-18.246, 7.488, 18.178], [-16.272, 6.341, 16.782], [-20.216, 8.635, 19.591], [-20.211, 10.917, 18.165], [-18.231, 9.772, 16.764], [-22.197, 12.054, 19.566], [-22.191, 14.35, 18.168], [-20.212, 13.197, 16.758], [-14.284, 5.216, 19.579], [-14.28, 7.495, 18.146], [-12.301, 6.347, 16.746], [-16.255, 8.631, 19.569], [-16.256, 10.917, 18.164], [-14.279, 9.784, 16.735], [-18.236, 12.049, 19.589], [-18.248, 14.339, 18.191], [-16.284, 13.204, 16.76], [-5.788, 8.095, 13.409], [-2.962, 4.191, 13.412], [-0.153, 0.269, 13.426], [-9.461, 5.632, 13.432], [-6.644, 1.708, 13.412], [-13.135, 3.194, 13.422], [-10.299, -0.733, 13.438], [-10.165, 2.709, 13.303], [-7.323, -1.216, 13.31], [-6.488, 5.176, 13.331], [-13.852, 0.278, 13.309], [-13.023, 6.643, 13.313], [-3.678, 1.264, 13.309], [-2.826, 7.62, 13.294], [-2.557, 7.315, 10.173], [-13.585, -0.032, 10.173], [-12.736, 6.335, 10.173], [-6.233, 4.866, 10.173], [-3.406, 0.948, 10.173], [-9.909, 2.417, 10.173], [-7.081, -1.501, 10.173], [-6.852, 1.953, 10.237], [-6.004, 8.319, 10.237], [-3.176, 4.401, 10.237], [-10.528, -0.496, 10.237], [-9.68, 5.871, 10.237], [-0.349, 0.483, 10.237], [-13.356, 3.422, 10.237], [-13.314, 3.365, 7.077], [-10.487, -0.553, 7.077], [-9.639, 5.814, 7.077], [-3.135, 4.344, 7.077], [-0.308, 0.426, 7.077], [-6.811, 1.896, 7.077], [-5.963, 8.262, 7.077], [-3.754, 1.431, 7.011], [-2.906, 7.798, 7.011], [-13.934, 0.452, 7.011], [-7.43, -1.018, 7.011], [-6.582, 5.349, 7.011], [-13.085, 6.818, 7.011], [-10.258, 2.9, 7.011]]}}, {"contact_thickness": "8 planes", "contact_strains": [0.0176, -0.0315], "area_A2": 149.28, "weight": 0.5, "values": {"electron_barrier_eV": 0.413, "hole_barrier_eV": 0.238, "work_function_of_slab_underside_eV": 3.898, "vacuum_level_change_on_adding_sheet_eV": 0.408, "rigid_work_of_separation_J_per_m2": 0.404, "spacing_between_outer_planes_A": 3.195}, "largest_force_eV_per_A": 0.011, "structure_from_learned_potential": {"cell_A": [[-1.979, 10.285, 0.0], [-13.855, -3.428, 0.0], [0.0, 0.0, 29.945]], "symbols": ["Te", "Pt", "Te", "Te", "Pt", "Te", "Te", "Pt", "Te", "Te", "Pt", "Te", "Te", "Pt", "Te", "Te", "Pt", "Te", "Te", "Pt", "Te", "Te", "Pt", "Te", "Te", "Pt", "Te", "Te", "Pt", "Te", "Te", "Pt", "Te", "Bi", "Bi", "Bi", "Bi", "Bi", "Bi", "Bi", "Bi", "Bi", "Bi", "Bi", "Bi", "Bi", "Bi", "Bi", "Bi", "Bi", "Bi", "Bi", "Bi", "Bi", "Bi", "Bi", "Bi", "Bi", "Bi", "Bi", "Bi", "Bi", "Bi", "Bi", "Bi", "Bi", "Bi", "Bi", "Bi", "Bi", "Bi", "Bi", "Bi", "Bi", "Bi", "Bi", "Bi", "Bi", "Bi", "Bi", "Bi", "Bi", "Bi", "Bi", "Bi", "Bi", "Bi", "Bi", "Bi"], "positions_A": [[-13.522, 7.997, 22.939], [-13.526, 10.281, 21.508], [-11.558, 9.144, 20.07], [-15.502, 11.414, 22.937], [-15.506, 13.705, 21.521], [-13.537, 12.562, 20.079], [-9.562, 8.009, 22.889], [-9.564, 10.297, 21.47], [-7.578, 9.164, 20.034], [-11.538, 11.436, 22.916], [-11.555, 13.718, 21.49], [-9.572, 12.584, 20.05], [-13.528, 14.864, 22.937], [-13.536, 17.142, 21.492], [-11.556, 15.998, 20.062], [-5.608, 8.001, 22.897], [-5.608, 10.291, 21.49], [-3.619, 9.154, 20.068], [-7.594, 11.439, 22.906], [-7.593, 13.723, 21.479], [-5.604, 12.576, 20.076], [-9.575, 14.875, 22.897], [-9.563, 17.156, 21.456], [-7.571, 16.007, 20.057], [-1.648, 7.988, 22.945], [-1.652, 10.282, 21.525], [0.313, 9.13, 20.094], [-3.634, 11.429, 22.936], [-3.62, 13.714, 21.496], [-1.639, 12.556, 20.081], [-5.606, 14.856, 22.906], [-5.595, 17.147, 21.488], [-3.612, 15.998, 20.061], [-5.775, 8.078, 16.661], [-2.965, 4.16, 16.654], [-0.125, 0.24, 16.648], [-9.473, 5.64, 16.662], [-6.611, 1.704, 16.67], [-13.134, 3.195, 16.648], [-10.318, -0.716, 16.659], [-10.149, 2.672, 16.751], [-7.326, -1.254, 16.755], [-6.469, 5.114, 16.759], [-13.82, 0.239, 16.76], [-12.961, 6.596, 16.757], [-3.613, 1.183, 16.754], [-2.787, 7.566, 16.75], [-2.557, 7.315, 13.686], [-13.585, -0.032, 13.686], [-12.736, 6.335, 13.686], [-6.233, 4.866, 13.686], [-3.406, 0.948, 13.686], [-9.909, 2.417, 13.686], [-7.081, -1.501, 13.686], [-6.852, 1.953, 13.592], [-6.004, 8.319, 13.592], [-3.176, 4.401, 13.592], [-10.528, -0.496, 13.592], [-9.68, 5.871, 13.592], [-0.349, 0.483, 13.592], [-13.356, 3.422, 13.592], [-13.314, 3.365, 10.065], [-10.487, -0.553, 10.065], [-9.639, 5.814, 10.065], [-3.135, 4.344, 10.065], [-0.308, 0.426, 10.065], [-6.811, 1.896, 10.065], [-5.963, 8.262, 10.065], [-3.754, 1.431, 10.194], [-2.906, 7.798, 10.194], [-13.934, 0.452, 10.194], [-7.43, -1.018, 10.194], [-6.582, 5.349, 10.194], [-13.085, 6.818, 10.194], [-10.258, 2.9, 10.194], [-10.217, 2.844, 7.162], [-7.389, -1.074, 7.162], [-6.541, 5.292, 7.162], [-13.892, 0.395, 7.162], [-13.044, 6.762, 7.162], [-3.713, 1.374, 7.162], [-2.865, 7.741, 7.162], [-0.657, 0.91, 7.0], [-13.663, 3.848, 7.0], [-10.836, -0.07, 7.0], [-6.312, 8.746, 7.0], [-3.484, 4.828, 7.0], [-9.988, 6.297, 7.0], [-7.16, 2.379, 7.0]]}, "structure_after_dft": {"cell_A": [[-1.979, 10.285, 0.0], [-13.855, -3.428, 0.0], [0.0, 0.0, 29.945]], "symbols": ["Te", "Pt", "Te", "Te", "Pt", "Te", "Te", "Pt", "Te", "Te", "Pt", "Te", "Te", "Pt", "Te", "Te", "Pt", "Te", "Te", "Pt", "Te", "Te", "Pt", "Te", "Te", "Pt", "Te", "Te", "Pt", "Te", "Te", "Pt", "Te", "Bi", "Bi", "Bi", "Bi", "Bi", "Bi", "Bi", "Bi", "Bi", "Bi", "Bi", "Bi", "Bi", "Bi", "Bi", "Bi", "Bi", "Bi", "Bi", "Bi", "Bi", "Bi", "Bi", "Bi", "Bi", "Bi", "Bi", "Bi", "Bi", "Bi", "Bi", "Bi", "Bi", "Bi", "Bi", "Bi", "Bi", "Bi", "Bi", "Bi", "Bi", "Bi", "Bi", "Bi", "Bi", "Bi", "Bi", "Bi", "Bi", "Bi", "Bi", "Bi", "Bi", "Bi", "Bi", "Bi"], "positions_A": [[-13.499, 7.977, 22.913], [-13.538, 10.255, 21.49], [-11.594, 9.125, 20.022], [-15.483, 11.38, 22.965], [-15.518, 13.678, 21.563], [-13.592, 12.54, 20.088], [-9.568, 8.004, 22.793], [-9.571, 10.28, 21.379], [-7.543, 9.152, 19.998], [-11.527, 11.418, 22.819], [-11.562, 13.7, 21.413], [-9.566, 12.576, 19.982], [-13.501, 14.849, 22.878], [-13.543, 17.12, 21.44], [-11.573, 15.986, 20.002], [-5.657, 7.991, 22.88], [-5.619, 10.287, 21.506], [-3.627, 9.142, 20.136], [-7.644, 11.425, 22.851], [-7.605, 13.715, 21.458], [-5.591, 12.588, 20.121], [-9.604, 14.868, 22.825], [-9.572, 17.141, 21.398], [-7.532, 16.012, 20.073], [-1.642, 7.967, 23.003], [-1.662, 10.253, 21.573], [0.271, 9.076, 20.14], [-3.646, 11.408, 22.965], [-3.63, 13.693, 21.552], [-1.677, 12.507, 20.133], [-5.64, 14.838, 22.916], [-5.606, 17.137, 21.546], [-3.636, 15.976, 20.138], [-5.765, 8.031, 16.506], [-2.955, 4.132, 16.504], [-0.115, 0.229, 16.499], [-9.482, 5.615, 16.483], [-6.605, 1.665, 16.501], [-13.113, 3.186, 16.49], [-10.309, -0.728, 16.482], [-10.129, 2.672, 16.871], [-7.339, -1.263, 16.891], [-6.511, 5.091, 16.876], [-13.824, 0.26, 16.892], [-12.962, 6.623, 16.866], [-3.612, 1.168, 16.873], [-2.768, 7.567, 16.897], [-2.557, 7.315, 13.825], [-13.585, -0.032, 13.825], [-12.736, 6.335, 13.825], [-6.233, 4.866, 13.825], [-3.406, 0.948, 13.825], [-9.909, 2.417, 13.825], [-7.081, -1.501, 13.825], [-6.852, 1.953, 13.442], [-6.004, 8.319, 13.442], [-3.176, 4.401, 13.442], [-10.528, -0.496, 13.442], [-9.68, 5.871, 13.442], [-0.349, 0.483, 13.442], [-13.356, 3.422, 13.442], [-13.314, 3.365, 9.92], [-10.487, -0.553, 9.92], [-9.639, 5.814, 9.92], [-3.135, 4.344, 9.92], [-0.308, 0.426, 9.92], [-6.811, 1.896, 9.92], [-5.963, 8.262, 9.92], [-3.754, 1.431, 10.352], [-2.906, 7.798, 10.352], [-13.934, 0.452, 10.352], [-7.43, -1.018, 10.352], [-6.582, 5.349, 10.352], [-13.085, 6.818, 10.352], [-10.258, 2.9, 10.352], [-10.217, 2.844, 7.331], [-7.389, -1.074, 7.331], [-6.541, 5.292, 7.331], [-13.892, 0.395, 7.331], [-13.044, 6.762, 7.331], [-3.713, 1.374, 7.331], [-2.865, 7.741, 7.331], [-0.657, 0.91, 6.875], [-13.663, 3.848, 6.875], [-10.836, -0.07, 6.875], [-6.312, 8.746, 6.875], [-3.484, 4.828, 6.875], [-9.988, 6.297, 6.875], [-7.16, 2.379, 6.875]]}}], "notes_on_the_results": {"notes": ["in the first cell, the slab no longer has its crystal's structure, since two of its planes that were built 0.21 Å apart have changed places, and lie 0.06 Å apart", "in the second cell, the slab no longer has its crystal's structure, since two of its planes that were built 0.21 Å apart have changed places, and lie 0.43 Å apart"]}, "run_times": ["starting structure from the learned potential PET-MAD, 2 runs (75 to 89 atoms): 30 to 53 s each on 16 vCPUs (AMD EPYC).", "r²SCAN+rVV10 relaxation in our DFT code, 2 runs (75 to 89 atoms): 746 to 2,634 s each on 16 vCPUs (AMD EPYC).", "r²SCAN+rVV10 single point in our DFT code, 2 runs (75 to 89 atoms): 132 to 170 s each on 60 vCPUs (AMD EPYC, Intel Xeon).", "r²SCAN+rVV10 single points on the whole and its two parts in our DFT code (75 atoms): 182 s on 16 vCPUs (AMD EPYC).", "r²SCAN+rVV10 single points on the whole and its two parts in our DFT code (89 atoms): 506 s on 16 vCPUs (AMD EPYC).", "single point in r²SCAN+rVV10, in our DFT code, 2 runs (42 to 56 atoms): 28 to 50 s each on 16 vCPUs (AMD EPYC)."]}